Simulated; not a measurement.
{"formula": "YCuHfS4", "space_group": "Imma", "property": "elastic stiffness", "method": {"name": "r²SCAN, from the stresses under strains of about 1% with the atoms relaxed, at 0 K", "program": "dft", "known_error": "In our tests of r²SCAN on semiconductors and insulators without moments, the bulk modulus was typically 6% from the measured one (167 crystals), and the shear modulus 4%, mostly too high (57). The strained cells have tetrahedra with Blöchl's correction."}, "notes": ["The constants are the independent ones, in Voigt's notation, with x along a and y in the plane of a and b.", "The first three moduli are a polycrystal's, as Hill's means of Reuss's and Voigt's bounds, and they give the sound speeds and the Debye temperature. The hydrostatic bulk modulus is a single crystal's, in the limit of zero pressure. The minimum conductivity is Cahill's estimate of what vibrations alone would carry in the same solid fully disordered, at high temperature, and isn't the crystal's.", "An elastically stable crystal can still have unstable vibrations.", "The values leave out spin–orbit coupling.", "The remaining notes are on the crystal's structure and ground state.", "r²SCAN puts Cu's and Ag's filled d levels too high, so such a compound's gap is typically 0.6 to 1.1 eV too narrow, and can close."], "structure": {"cell": {"a": 7.431, "b": 7.594, "c": 10.681}, "sites": [["Y", "4a", 0, 0, 0], ["Cu", "4e", 0, 0.25, 0.6212], ["Hf", "4c", 0.25, 0.25, 0.25], ["S", "8h", 0, 0.0138, 0.2552], ["S", "8i", 0.244, 0.25, 0.4873]], "relaxed_in": "r²SCAN", "starting_structure": "a calculated one from the Alexandria database"}, "values": {"bulk_modulus_GPa": 74.3, "shear_modulus_GPa": 36.0, "young_modulus_GPa": 92.9, "poisson_ratio": 0.29, "elastically_stable": true, "elastic_constants_GPa": {"C11": 136, "C12": 42.0, "C13": 54.1, "C22": 113, "C23": 57.0, "C33": 115, "C44": 40.9, "C55": 44.6, "C66": 28.0}, "density_g_per_cm3": 5.06, "hydrostatic_bulk_modulus_GPa": 74.2, "bulk_modulus_bounds_GPa": [74.2, 74.5], "shear_modulus_bounds_GPa": [35.2, 36.8], "universal_anisotropy_index": 0.23, "bulk_over_shear_modulus": 2.07, "young_moduli_along_x_y_z_GPa": [108, 82.8, 77.0], "linear_compressibilities_along_x_y_z_per_TPa": [4.06, 5.2, 4.22], "longitudinal_sound_speed_km_per_s": 4.92, "transverse_sound_speed_km_per_s": 2.67, "mean_sound_speed_km_per_s": 2.97, "debye_temperature_K": 318, "minimum_lattice_thermal_conductivity_W_per_m_K": 0.74}, "ground_state": {"method": "r²SCAN", "program": "dft", "energy_above_hull_meV_per_atom": 10, "magnetic_order": "none"}, "run_times": {"this_property": ["r²SCAN relaxation in a fixed cell for the elastic constants, 6 runs (14 atoms, 9×9×9 k-mesh, 4 steps): 28 to 51 s each on 16 vCPUs (AMD EPYC), summing to 4.0 min."]}}